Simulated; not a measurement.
{"formula": "IrAsS4", "space_group": "C2/m", "property": "Seebeck coefficient against doping and temperature", "of": {"carriers": "holes"}, "method": {"name": "Boltzmann equation at a constant relaxation time, on r²SCAN's bands with spin–orbit coupling and without rVV10", "program": "The DFT code and BoltzTraP2 26.3.1", "known_error": "In our tests on 18 doped crystals with gaps under 1 eV in r²SCAN, it missed 76 measured coefficients by 24 μV/K in the median, and nine in ten by under 100."}, "notes": ["The undoped values hang on the gap, and the coefficient above all on the assumption that electrons and holes have the same relaxation time. At 300 K they hold only for a perfect crystal, since a real one's defects can outnumber so few carriers.", "Each mass is that of one parabolic band with as many holes and the same conductivity or Seebeck coefficient. Those are of the holes alone, and count the undoped crystal's own among them.", "The values without an axis are for grains of all orientations side by side. In so low a symmetry the axes are the conductivity's principal ones, which are found anew at each doping and temperature.", "While one sign of carrier conducts, the coefficient depends on how the relaxation time changes with energy, and not on its length. The second set of values has scattering in proportion to the density of states, which in doped crystals missed measurements by more, nearly always falling short, and sometimes had the wrong sign.", "Doping only moves the Fermi level in the static crystal's bands, which is crude at 10²¹ per cm³. Phonon drag and polarons are left out, and whether the crystal can be so doped or so heated isn't calculated."], "caution": "Some of these results are doubtful; see the notes after them.", "values": {"net_doping_per_cm3": [1e+18, 1e+19, 1e+20, 1e+21], "seebeck_coefficient_microvolt_per_K": {"300 K": [655, 460, 266, 101], "600 K": [-88, 382, 348, 162], "900 K": [-98, -21, 326, 197]}, "seebeck_coefficient_with_scattering_by_density_of_states_microvolt_per_K": {"300 K": [512, 405, 214, 68], "600 K": [-320, -323, 233, 119], "900 K": [-204, -222, -179, 140]}, "seebeck_coefficient_by_axis_microvolt_per_K": {"best conducting": {"300 K": [652, 456, 263, 100], "600 K": [-2, 427, 348, 164], "900 K": [-40, 51, 345, 198]}, "second": {"300 K": [659, 463, 268, 95], "600 K": [-265, 372, 337, 146], "900 K": [-213, -178, 313, 179]}, "third": {"300 K": [678, 503, 306, 129], "600 K": [94, 125, 383, 202], "900 K": [37, 112, 228, 235]}}, "conductivity_over_relaxation_time_1e18_per_ohm_m_s": {"300 K": [0.029, 0.29, 2.9, 27], "600 K": [0.26, 0.33, 2.6, 25], "900 K": [1.5, 1.4, 2.6, 22]}, "conductivity_over_relaxation_time_by_axis_1e18_per_ohm_m_s": {"best conducting": {"300 K": [0.06, 0.6, 5.9, 54], "600 K": [0.4, 0.63, 5.3, 49], "900 K": [2.4, 2.2, 5.0, 44]}, "second": {"300 K": [0.024, 0.24, 2.4, 23], "600 K": [0.28, 0.25, 2.1, 19], "900 K": [1.8, 1.4, 1.9, 16]}, "third": {"300 K": [0.004, 0.039, 0.41, 5.0], "600 K": [0.086, 0.1, 0.51, 5.5], "900 K": [0.48, 0.48, 0.74, 5.7]}}, "undoped_seebeck_coefficient_microvolt_per_K": {"300 K": -333, "600 K": -155, "900 K": -105}, "undoped_seebeck_coefficient_with_scattering_by_density_of_states_microvolt_per_K": {"300 K": -617, "600 K": -305, "900 K": -202}, "undoped_seebeck_coefficient_by_axis_microvolt_per_K": {"best conducting": {"300 K": -204, "600 K": -84, "900 K": -49}, "second": {"300 K": -571, "600 K": -290, "900 K": -216}, "third": {"300 K": -23, "600 K": 19, "900 K": 28}}, "undoped_conductivity_over_relaxation_time_1e18_per_ohm_m_s": {"300 K": 0.0029, "600 K": 0.29, "900 K": 1.6}, "undoped_conductivity_over_relaxation_time_by_axis_1e18_per_ohm_m_s": {"best conducting": {"300 K": 0.0043, "600 K": 0.43, "900 K": 2.4}, "second": {"300 K": 0.0035, "600 K": 0.34, "900 K": 1.8}, "third": {"300 K": 0.00091, "600 K": 0.089, "900 K": 0.48}}, "undoped_carriers_of_each_sign_per_cm3": {"300 K": 2.1e+16, "600 K": 2.2e+18, "900 K": 1.5e+19}, "fermi_level_below_the_valence_band_top_eV": {"300 K": [-0.13, -0.07, -0.01, 0.09], "600 K": [-0.27, -0.2, -0.08, 0.06], "900 K": [-0.33, -0.3, -0.18, 0.02]}, "conductivity_mass_in_electron_masses": {"300 K": [0.96, 0.97, 0.97, 1.0], "600 K": [1.1, 1.1, 1.1, 1.1], "900 K": [1.2, 1.2, 1.2, 1.3]}, "seebeck_mass_in_electron_masses": {"300 K": [3.6, 3.6, 3.6, 3.6], "600 K": [3.5, 3.5, 3.5, 3.4], "900 K": [3.3, 3.3, 3.2, 3.1]}, "highest_power_factor_over_relaxation_time_1e10_W_per_m_K2_s": {"300 K": 30, "600 K": 64, "900 K": 85}, "doping_at_that_power_factor_per_cm3": {"300 K": 5e+20, "600 K": 1e+21, "900 K": 1e+21}, "seebeck_coefficient_at_that_power_factor_microvolt_per_K": {"300 K": 140, "600 K": 162, "900 K": 197}, "gap_of_these_bands_eV": 0.37}, "structure": {"cell": {"a": 12.405, "b": 3.495, "c": 5.981, "beta": 117.17}, "sites": [["Ir", "2a", 0, 0, 0], ["As", "2d", 0, 0.5, 0.5], ["S", "4i", 0.1213, 0, 0.7916], ["S", "4i", 0.3877, 0, 0.7281]], "relaxed_in": "r²SCAN+rVV10", "starting_structure": "a calculated one from the Alexandria database"}, "ground_state": {"method": "r²SCAN+rVV10", "program": "dft", "energy_above_hull_meV_per_atom": 9, "magnetic_order": "none"}, "notes_on_the_results": {"notes": ["The undoped crystal's own electrons and holes change the coefficient by 10 μV/K or more up to 10¹⁹ per cm³ at 600 K and up to 10²⁰ at 900 K, and the second set's often at heavier doping and lower temperature too. Those values, of which some even have their sign reversed, hang on the gap, and on giving electrons and holes the same relaxation time. r²SCAN usually makes a gap too narrow. HSE06 gives these bands a gap of 0.91 eV.", "The bands have a gap of 0.37 eV, against a gap of 0.36 eV without spin–orbit coupling.", "Within 0.3 eV of their top, the valence bands have maxima at a point near k = (0.11, 0.22, 0.43) (2 valleys), at a point near k = (0.99, 0.31, −0.5) (2 valleys, 0.03 eV lower), at the zone-boundary point k = (1, 0, 0) (one valley, 0.15 eV lower) and at a point near k = (0.01, 0.14, 0) (2 valleys, 0.16 eV lower). Here k is in the reciprocal axes of the conventional cell. Valleys with a barrier of under 15 meV between them count as one. Where two bands cross, the interpolation can make the crossing look like a valley.", "The sums count the calculated bands' states within 1.2 eV of the band edges, with BoltzTraP2's limit on the Fermi function's argument (fd._FD_XMAX) set to 60. For the second set, our script finds the mean squared velocity at each energy in bins of 0.005 meV, on up to eight randomly shifted k-meshes.", "BoltzTraP2 interpolated the bands from 628 k-points that symmetry leaves distinct, and misses further points near the edges by about 1 meV. As a check, the sums were repeated with those further points in the interpolation, with other random shifts. That changes the given tables of Seebeck coefficients and conductivities by 1% or less, with a coefficient's size taken as at least 86 μV/K and at most 500.", "The highest power factor is sought among the dopings of 10¹⁷ to 10²¹ per cm³ that give the coefficient the carriers' own sign, and leave the Fermi level within 0.5 eV of the gap. At 600 and 900 K it is still rising at one of those limits.", "The remaining notes are on the crystal's structure and ground state.", "In r²SCAN+rVV10, a gap as narrow as this crystal's is often half the real one, or less."]}, "run_times": {"this_property": ["r²SCAN single point, 2 runs (6 atoms): 5 s (80 k-points) and 8 s (384 k-points) on 4 vCPUs (AMD EPYC).", "r²SCAN single point with band energies (6 atoms, 192 k-points, bands at 282 k-points): 11 s on 16 vCPUs (AMD EPYC).", "r²SCAN single point with band energies, 2 runs (6 atoms, 192 k-points): 6 s (bands at 11 k-points) and 8 s (bands at 29 k-points) on 4 vCPUs (AMD EPYC).", "r²SCAN+SOC single point with band energies, 3 runs (6 atoms, 160 k-points): from 7 s (bands at 112 k-points) to 30 s (bands at 299 k-points) on 16 vCPUs, summing to 64 s.", "BoltzTraP2, band interpolation and Boltzmann transport, 2 runs (6 atoms, 4 bands): 16 s (668 irreducible k-points) and 19 s (628 irreducible k-points) on 4 vCPUs (AMD EPYC).", "BoltzTraP2, band interpolation and search for valleys (6 atoms, 4 bands, 628 irreducible k-points): 9 s on 4 vCPUs (AMD EPYC).", "Together these used 25 vCPU-minutes."]}}